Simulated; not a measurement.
{"formula": "Pt5CdP", "space_group": "P4/mmm", "property": "Bader charges", "method": {"name": "r²SCAN, with Bader's analysis of the density", "program": "our DFT code", "known_error": "In our tests on over 100 crystals, our DFT code's and VASP's mean charges of an element differed by 0.01 e in the median, and by about 0.3 e at most, in perchlorates, where our DFT code's match a calculation with all the electrons."}, "notes": ["Sites are numbered by element in the order of the structure's list, and are given only where an element's atoms differ by 0.05 e or more.", "A Bader charge is not an oxidation state: in a salt it's usually smaller, and in an alloy it also counts how the atoms share the space.", "Our own script averages the atoms' charges, and gives any maximum of the density on a bond between two like atoms of a non-metal or metalloid to those atoms.", "Electrons between the atoms, as in an electride, count as an atom's unless the density has a maximum there.", "The values leave out spin–orbit coupling."], "values": {"mean_charges_e": {"Pt": -0.23, "Cd": 0.78, "P": 0.35}, "charges_of_unlike_sites_e": {"Pt1": -0.35, "Pt2": -0.2}, "mean_basin_volumes_Å3": {"Pt": 17.2, "Cd": 13.1, "P": 10.7}}, "structure": {"cell": {"a": 3.935, "c": 7.1}, "sites": [["Pt", "1a", 0, 0, 0], ["Pt", "4i", 0, 0.5, 0.2989], ["Cd", "1c", 0.5, 0.5, 0], ["P", "1b", 0, 0, 0.5]], "relaxed_in": "r²SCAN", "starting_structure": "a calculated one from the Materials Project"}, "ground_state": {"method": "r²SCAN", "program": "our DFT code", "energy_above_hull_meV_per_atom": 0, "magnetic_order": "none"}, "run_times": {"this_property": ["Our DFT code, r²SCAN single point with Bader charges (7 atoms, 810 k-points): 18 s on 4 vCPUs (AMD EPYC)."]}}